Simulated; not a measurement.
{"material": "PbHf₀.₂₅Ti₀.₇₅O₃/LaAl₀.₂₅Sc₀.₇₅O₃ on LaAl₀.₂₅Sc₀.₇₅O₃(001)", "family": "junctions of perovskite oxides", "design": {"substrate": "LaAl0.25Sc0.75O3", "face": "001", "first": "PbHf0.25Ti0.75O3", "second": "LaAl0.25Sc0.75O3"}, "junction": "PbHf₀.₂₅Ti₀.₇₅O₃/LaAl₀.₂₅Sc₀.₇₅O₃ on LaAl₀.₂₅Sc₀.₇₅O₃(001)", "structure": "perovskite", "substrate": "LaAl₀.₂₅Sc₀.₇₅O₃", "face": "(001)", "method": {"program": "dft", "version": "0.2.0 for most permittivities and relaxations of superlattices", "settings": "PAW at 520 eV. Each layer is relaxed in r²SCAN as a strained bulk crystal. Its band edges are those of a dielectric-dependent hybrid, which is PBE0 with its share of exact exchange set once to the inverse of the layer's electronic permittivity in r²SCAN. r²SCAN adds the shifts from a finer k-mesh and from spin–orbit coupling. The potentials at the atoms of an r²SCAN superlattice line up the two layers, whose middles are held while the interfaces relax, and the barriers are the mean of its two interfaces'."}, "check_against_measurements": {"summary": "The barrier for holes was compared with five measured junctions (Schafranek et al., 2011; Treske et al., 2015; Baniecki et al., 2017; Kim et al., 2019; Hoffmann et al., 2026), which are too few for a verdict. Two of the five are photoemission values that their authors think 0.3 and 0.4 eV too small, and two more junctions were left out since laboratories disagree. Its mean error was 0.58 eV in a value, more than the measured values' mean size of 0.34 eV, and 0.43 eV in a change between two junctions, which beats predicting no change (0.73 eV) only through one of the five. Two barriers calculated as 1.1 eV were measured as 0.16 and 0.30 eV, and one calculated as −0.54 eV as 0.15 eV. HSE06, which hadn't been chosen beforehand, did better on the same five, with 0.37 eV in a value and 0.16 eV in a change. The barrier for electrons did worse than predicting no change, with a mean error of 1.2 eV on six junctions, whose values were derived from valence offsets and gaps, or from tunnelling fits that their authors call underestimates (Kim et al., 2017 and 2019; Cho et al., 2021). Alloys and the gaps are unchecked.", "properties": {"barrier for holes": {"bar": "missed, with too few cases, an error in a change of 0.43 eV, against a bar of 0.35 and 0.73 for predicting no change, and an error in a value of 0.58 eV, against a bar of 0.17", "least_change_taken_as_resolved": "0.75 eV"}}, "failed": {"barrier for electrons": "an error in a change of 0.83 eV, against a bar of 0.13 and 0.27 for predicting no change"}}, "warnings": "An alloy is one small ordered cell, the interfaces are undoped, and the atoms don't vibrate. Whether a layer could be grown, or would relax its strain, separate or take another structure, is untested. Each bulk layer keeps a centre of inversion, so a ferroelectric is calculated unpolarised. The superlattice's free planes can polarise. In five junctions with a titanate, barring their moves in the plane changed the r²SCAN line-up by up to 0.05 eV. Relaxed in the DFT code's r²SCAN, eleven alloys' lattice constants lay from 0.1% below to 0.8% above the interpolated ones, so an alloy's strains can be out by that much. Two B cations in equal amounts are in rock-salt order, whose gap may be far from a random alloy's. The layers share an AO plane at one interface and a BO₂ plane at the other, and the barriers are the mean of the two. Those planes leave no charge even where the cations' valences differ, so any electron gas is left out.", "definitions": "The barrier for electrons is the second layer's conduction edge less the first's, and that for holes is the first's valence edge less the second's. Of the four methods, the last is the result, and the only one that the check against measurements speaks of. The substrate only sets the lattice in the plane. Strain is positive under tension, against a lattice that in an alloy is interpolated linearly between calculated ones.", "barriers_from_the_first_layer_into_the_second_eV": {"r²SCAN": {"electrons": 2.394, "holes": 0.334}, "HSE06": {"electrons": 2.577, "holes": 0.641}, "dielectric-dependent hybrid": {"electrons": 2.817, "holes": 0.944}, "that hybrid with spin–orbit coupling": {"electrons": 2.855, "holes": 0.929}}, "calculated_alignment": "straddling (type I)", "layers": [{"material": "PbHf₀.₂₅Ti₀.₇₅O₃", "is_an_ordered_model_of_an_alloy": true, "strains_along_the_cell_vectors_in_the_plane_percent": [0.23, 0.23], "principal_strains_in_the_plane_percent": [0.23, 0.23], "strain_along_the_growth_percent": 0.08, "mean_bonds_A": {"Hf–O": 2.071, "Ti–O": 1.981}, "mean_B_O_B_angles_degrees": {"in the plane": 168.3, "across the plane": 170.5}, "electronic_permittivity_r2scan": 7.09, "share_of_exact_exchange": 0.141, "orbitals_of_the_edges_r2scan": {"valence": {"O 2p": 0.748, "Pb 6s": 0.248}, "conduction": {"Ti 3d": 0.997}}, "gap_eV": {"r²SCAN": 1.813, "HSE06": 2.642, "dielectric-dependent hybrid": 2.524, "that hybrid with spin–orbit coupling": 2.501}, "structure_before_relaxing_A": {"symbols": ["O", "O", "O", "O", "O", "O", "O", "O", "O", "O", "O", "O", "Hf", "Ti", "Ti", "Ti", "Pb", "Pb", "Pb", "Pb"], "cell": [[5.64, 0.0, 0.0], [0.0, 5.64, 0.0], [0.0, 0.0, 7.945991]], "positions": [[1.269, 1.551, -0.198669], [4.089, 1.269, 0.198669], [1.551, 4.371, -0.198669], [4.371, 4.089, 0.198669], [0.281972, 0.0, 1.986498], [2.538028, 2.82, 1.986498], [1.269, 1.551, 4.171665], [4.089, 1.269, 3.774326], [1.551, 4.371, 4.171665], [4.371, 4.089, 3.774326], [-0.281972, 0.0, 5.959493], [3.101972, 2.82, 5.959493], [0.0, 0.0, 0.0], [2.82, 2.82, 0.0], [0.0, 0.0, 3.972995], [2.82, 2.82, 3.972995], [2.82, 0.0, 1.986498], [0.0, 2.82, 1.986498], [2.82, 0.0, 5.959493], [0.0, 2.82, 5.959493]]}, "structure_after_relaxing_A": {"symbols": ["O", "O", "O", "O", "O", "O", "O", "O", "O", "O", "O", "O", "Hf", "Ti", "Ti", "Ti", "Pb", "Pb", "Pb", "Pb"], "cell": [[5.64, 0.0, 0.0], [0.0, 5.64, 0.0], [0.000436, -0.025355, 7.963307]], "positions": [[1.265464, 1.613459, 7.855637], [4.000832, 1.264702, 0.120243], [1.639604, 4.349944, 7.843063], [4.374972, 4.001187, 0.10767], [0.167254, -0.023261, 2.058028], [2.658152, 2.834485, 2.011126], [1.441843, 1.367731, 4.083138], [4.260096, 1.429965, 3.860922], [1.38034, 4.184681, 4.102385], [4.198593, 4.246915, 3.880169], [5.473182, -0.002094, 5.905279], [2.982284, 2.78016, 5.952181], [-0.0, -0.0, -0.0], [2.82, 2.82, -0.0], [0.000218, -0.012677, 3.981653], [2.820218, 2.807323, 3.981653], [2.817868, -0.021065, 2.050621], [0.012344, 2.813432, 2.050202], [2.822568, -0.00429, 5.912686], [-0.011908, 2.801214, 5.913105]]}}, {"material": "LaAl₀.₂₅Sc₀.₇₅O₃", "is_an_ordered_model_of_an_alloy": true, "strains_along_the_cell_vectors_in_the_plane_percent": [0.0, 0.0], "principal_strains_in_the_plane_percent": [0.0, 0.0], "strain_along_the_growth_percent": 0.23, "mean_bonds_A": {"Al–O": 1.954, "Sc–O": 2.088}, "mean_B_O_B_angles_degrees": {"in the plane": 152.9, "across the plane": 152.3}, "electronic_permittivity_r2scan": 4.59, "share_of_exact_exchange": 0.218, "orbitals_of_the_edges_r2scan": {"valence": {"O 2p": 0.973, "La 5p": 0.009, "La 5d": 0.009}, "conduction": {"O 2p": 0.034, "Sc 3d": 0.549, "La 5d": 0.137, "La 4f": 0.278}}, "gap_eV": {"r²SCAN": 4.541, "HSE06": 5.86, "dielectric-dependent hybrid": 6.285, "that hybrid with spin–orbit coupling": 6.285}, "structure_before_relaxing_A": {"symbols": ["O", "O", "O", "O", "O", "O", "O", "O", "O", "O", "O", "O", "Al", "Sc", "Sc", "Sc", "La", "La", "La", "La"], "cell": [[5.64, 0.0, 0.0], [0.0, 5.64, 0.0], [0.0, 0.0, 7.977]], "positions": [[1.269, 1.551, -0.199404], [4.089, 1.269, 0.199404], [1.551, 4.371, -0.199404], [4.371, 4.089, 0.199404], [0.28203, 0.0, 1.99425], [2.53797, 2.82, 1.99425], [1.269, 1.551, 4.187904], [4.089, 1.269, 3.789096], [1.551, 4.371, 4.187904], [4.371, 4.089, 3.789096], [-0.28203, 0.0, 5.98275], [3.10203, 2.82, 5.98275], [0.0, 0.0, 0.0], [2.82, 2.82, 0.0], [0.0, 0.0, 3.9885], [2.82, 2.82, 3.9885], [2.82, 0.0, 1.99425], [0.0, 2.82, 1.99425], [2.82, 0.0, 5.98275], [0.0, 2.82, 5.98275]]}, "structure_after_relaxing_A": {"symbols": ["O", "O", "O", "O", "O", "O", "O", "O", "O", "O", "O", "O", "Al", "Sc", "Sc", "Sc", "La", "La", "La", "La"], "cell": [[5.64, 0.0, 0.0], [0.0, 5.64, 0.0], [0.018824, 0.005232, 7.995692]], "positions": [[1.213086, 1.517707, 7.656322], [4.145431, 1.196896, 0.34441], [1.513392, 4.448336, 7.651282], [4.445738, 4.127525, 0.33937], [0.472968, 0.108591, 1.899562], [2.336856, 2.951239, 1.987768], [1.129073, 1.701885, 4.362099], [3.953191, 1.118652, 3.612327], [1.705633, 4.526579, 4.383365], [4.529751, 3.943347, 3.633592], [5.185856, -0.103359, 6.096129], [3.321968, 2.693993, 6.007923], [0.0, 0.0, -0.0], [2.82, 2.82, -0.0], [0.009412, 0.002616, 3.997846], [2.829412, 2.822616, 3.997846], [2.864628, -0.172461, 1.95021], [-0.032105, 2.62513, 1.949117], [2.794196, 0.177693, 6.045481], [0.050929, 3.020101, 6.046574]]}}], "superlattice": {"thicknesses_A": {"LaAl₀.₂₅Sc₀.₇₅O₃": 22.0, "PbHf₀.₂₅Ti₀.₇₅O₃": 25.9}, "atoms_held": [1, 3, 6, 8, 11, 14, 17, 20, 23, 26, 29, 31, 34, 36, 39, 42, 45, 48, 51, 53, 56, 59, 63, 66, 70, 73, 76, 79, 82, 85, 89, 92, 95, 98, 102, 105, 108, 111, 115, 118], "structure_before_relaxing_A": {"symbols": ["O", "O", "O", "O", "O", "O", "O", "O", "O", "O", "O", "O", "O", "O", "O", "O", "O", "O", "O", "O", "O", "O", "O", "O", "O", "O", "O", "O", "O", "O", "O", "O", "O", "Al", "Al", "Al", "Sc", "Sc", "Sc", "Sc", "Sc", "Sc", "Sc", "Sc", "La", "La", "La", "La", "La", "La", "La", "La", "La", "La", "La", "O", "O", "O", "O", "O", "O", "O", "O", "O", "O", "O", "O", "O", "O", "O", "O", "O", "O", "O", "O", "O", "O", "O", "O", "O", "O", "O", "O", "O", "O", "O", "O", "O", "O", "O", "O", "O", "O", "O", "Hf", "Hf", "Hf", "Ti", "Ti", "Ti", "Ti", "Ti", "Ti", "Ti", "Ti", "Ti", "Ti", "Pb", "Pb", "Pb", "Pb", "Pb", "Pb", "Pb", "Pb", "Pb", "Pb", "Pb", "Pb", "Pb"], "cell": [[5.64, 0.0, 0.0], [0.0, 5.64, 0.0], [0.053183, -0.068016, 47.868901]], "positions": [[1.247445, 1.444459, 47.529531], [1.213086, 1.517707, 7.656322], [1.23191, 1.522939, 15.652014], [4.164255, 1.202128, 8.340102], [4.183079, 1.20736, 16.335794], [1.547751, 4.375088, 47.524491], [1.513392, 4.448336, 7.651282], [1.532216, 4.453568, 15.646974], [4.464562, 4.132757, 8.335062], [4.483386, 4.137989, 16.330754], [0.472968, 0.108591, 1.899562], [0.491792, 0.113823, 9.895254], [0.510616, 0.119055, 17.890946], [2.336856, 2.951239, 1.987768], [2.35568, 2.956471, 9.98346], [2.374504, 2.961703, 17.979152], [1.129073, 1.701885, 4.362099], [1.147897, 1.707117, 12.357791], [1.166721, 1.712349, 20.353483], [3.953191, 1.118652, 3.612327], [3.972015, 1.123884, 11.608019], [3.990839, 1.129116, 19.603711], [1.705633, 4.526579, 4.383365], [1.724457, 4.531811, 12.379057], [1.743281, 4.537043, 20.374749], [4.529751, 3.943347, 3.633592], [4.548575, 3.948579, 11.629284], [4.567399, 3.953811, 19.624976], [5.185856, 5.536641, 6.096129], [5.20468, 5.541873, 14.091821], [3.321968, 2.693993, 6.007923], [3.340792, 2.699225, 14.003615], [3.359616, 2.704457, 21.999307], [0.0, 0.0, 0.0], [0.018824, 0.005232, 7.995692], [0.037648, 0.010464, 15.991384], [2.838824, 2.825232, 7.995692], [2.857648, 2.830464, 15.991384], [0.009412, 0.002616, 3.997846], [0.028236, 0.007848, 11.993538], [0.04706, 0.01308, 19.98923], [2.829412, 2.822616, 3.997846], [2.848236, 2.827848, 11.993538], [2.86706, 2.83308, 19.98923], [2.864628, 5.467539, 1.95021], [2.883452, 5.472771, 9.945902], [2.902276, 5.478003, 17.941594], [5.607895, 2.62513, 1.949117], [5.626719, 2.630362, 9.944809], [5.645543, 2.635594, 17.940501], [2.794196, 0.177693, 6.045481], [2.81302, 0.182925, 14.041173], [0.050929, 3.020101, 6.046574], [0.069753, 3.025333, 14.042266], [0.088577, 3.030565, 22.037958], [1.316903, 1.646863, 23.87131], [1.317339, 1.621508, 31.834617], [1.317775, 1.596153, 39.797924], [4.052707, 1.272751, 24.099223], [4.053143, 1.247396, 32.06253], [4.053579, 1.222041, 40.025837], [4.000832, 1.264702, 0.120243], [1.691043, 4.383348, 23.858736], [1.691479, 4.357993, 31.822043], [1.691915, 4.332638, 39.78535], [4.426847, 4.009236, 24.08665], [4.427283, 3.983881, 32.049957], [4.427719, 3.958526, 40.013264], [4.374972, 4.001187, 0.10767], [0.219129, -0.015212, 26.037008], [0.219565, -0.040567, 34.000315], [0.220001, 5.574078, 41.963622], [2.710027, 2.842534, 25.990106], [2.710463, 2.817179, 33.953413], [2.710899, 2.791824, 41.91672], [1.493718, 1.37578, 28.062118], [1.494154, 1.350425, 36.025425], [1.49459, 1.32507, 43.988732], [4.311971, 1.438014, 27.839902], [4.312407, 1.412659, 35.803209], [4.312843, 1.387304, 43.766516], [1.432215, 4.19273, 28.081365], [1.432651, 4.167375, 36.044672], [1.433087, 4.14202, 44.007979], [4.250468, 4.254964, 27.859149], [4.250904, 4.229609, 35.822456], [4.25134, 4.204254, 43.785763], [5.524621, 0.03131, 21.920952], [5.525057, 0.005955, 29.884259], [5.525493, -0.0194, 37.847566], [5.525929, -0.044755, 45.810873], [3.034159, 2.788209, 29.931161], [3.034595, 2.762854, 37.894468], [3.035031, 2.737499, 45.857775], [0.051875, 0.008049, 23.97898], [0.052311, -0.017306, 31.942287], [0.052747, -0.042661, 39.905594], [2.871875, 2.828049, 23.97898], [2.872311, 2.802694, 31.942287], [2.872747, 2.777339, 39.905594], [2.82, 2.82, 0.0], [0.052093, -0.004628, 27.960633], [0.052529, -0.029983, 35.92394], [0.052965, -0.055338, 43.887247], [2.872093, 2.815372, 27.960633], [2.872529, 2.790017, 35.92394], [2.872965, 2.764662, 43.887247], [2.869743, -0.013016, 26.029601], [2.870179, -0.038371, 33.992908], [2.870615, 5.576274, 41.956215], [0.064219, 2.821481, 26.029182], [0.064655, 2.796126, 33.992489], [0.065091, 2.770771, 41.955796], [2.874007, 0.029114, 21.928359], [2.874443, 0.003759, 29.891666], [2.874879, -0.021596, 37.854973], [2.875315, -0.046951, 45.81828], [0.039967, 2.809263, 29.892085], [5.680403, 2.783908, 37.855392], [5.680839, 2.758553, 45.818699]]}, "structure_after_relaxing_A": {"symbols": ["O", "O", "O", "O", "O", "O", "O", "O", "O", "O", "O", "O", "O", "O", "O", "O", "O", "O", "O", "O", "O", "O", "O", "O", "O", "O", "O", "O", "O", "O", "O", "O", "O", "Al", "Al", "Al", "Sc", "Sc", "Sc", "Sc", "Sc", "Sc", "Sc", "Sc", "La", "La", "La", "La", "La", "La", "La", "La", "La", "La", "La", "O", "O", "O", "O", "O", "O", "O", "O", "O", "O", "O", "O", "O", "O", "O", "O", "O", "O", "O", "O", "O", "O", "O", "O", "O", "O", "O", "O", "O", "O", "O", "O", "O", "O", "O", "O", "O", "O", "O", "Hf", "Hf", "Hf", "Ti", "Ti", "Ti", "Ti", "Ti", "Ti", "Ti", "Ti", "Ti", "Ti", "Pb", "Pb", "Pb", "Pb", "Pb", "Pb", "Pb", "Pb", "Pb", "Pb", "Pb", "Pb", "Pb"], "cell": [[5.64, 0.0, 0.0], [0.0, 5.64, 0.0], [0.053183, -0.068016, 47.868901]], "positions": [[1.471721, 1.332664, 47.78798], [1.213086, 1.517707, 7.656322], [1.232552, 1.519718, 15.640552], [4.164255, 1.202128, 8.340102], [4.182217, 1.206591, 16.315594], [1.386151, 4.134735, 47.816997], [1.513392, 4.448336, 7.651282], [1.528417, 4.447565, 15.644494], [4.464562, 4.132757, 8.335062], [4.474082, 4.140404, 16.317316], [0.311746, 0.089374, 1.887324], [0.491792, 0.113823, 9.895254], [0.492667, 0.110496, 17.849513], [2.494168, 2.898253, 1.910998], [2.35568, 2.956471, 9.98346], [2.396032, 2.936684, 17.962942], [1.082352, 1.755467, 4.26597], [1.147897, 1.707117, 12.357791], [1.091618, 1.768637, 20.251163], [3.850309, 1.047544, 3.667196], [3.972015, 1.123884, 11.608019], [3.990282, 1.13594, 19.569773], [1.725892, 4.565799, 4.268891], [1.724457, 4.531811, 12.379057], [1.728512, 4.516408, 20.213565], [4.58913, 3.887558, 3.656291], [4.548575, 3.948579, 11.629284], [4.566724, 3.93162, 19.642027], [5.197134, 5.54153, 6.080346], [5.20468, 5.541873, 14.091821], [3.294255, 2.712492, 5.987591], [3.340792, 2.699225, 14.003615], [3.265698, 2.829602, 22.070156], [0.054032, -0.035912, 0.00757], [0.018824, 0.005232, 7.995692], [0.029379, 0.011863, 15.972074], [2.838824, 2.825232, 7.995692], [2.860048, 2.822601, 15.980499], [-0.029697, 0.03367, 3.971466], [0.028236, 0.007848, 11.993538], [0.055354, 0.006968, 19.902872], [2.847769, 2.836091, 3.971696], [2.848236, 2.827848, 11.993538], [2.854134, 2.810002, 19.970432], [2.79549, 5.556695, 1.879398], [2.883452, 5.472771, 9.945902], [2.889886, 5.463671, 17.916703], [5.663059, 2.77104, 1.865716], [5.626719, 2.630362, 9.944809], [5.650434, 2.643448, 17.922566], [2.785787, 0.178267, 6.01072], [2.81302, 0.182925, 14.041173], [0.045234, 3.029438, 6.019622], [0.069753, 3.025333, 14.042266], [0.081967, 3.018703, 21.949442], [1.333584, 1.625697, 23.7148], [1.317339, 1.621508, 31.834617], [1.294388, 1.606894, 39.853282], [4.103834, 1.341893, 24.194242], [4.053143, 1.247396, 32.06253], [4.039144, 1.239619, 39.971451], [4.218784, 1.442982, 0.252334], [1.559963, 4.272208, 23.749846], [1.691479, 4.357993, 31.822043], [1.634356, 4.297333, 39.796375], [4.383431, 4.056974, 24.188574], [4.427283, 3.983881, 32.049957], [4.347213, 4.018273, 40.026533], [4.204064, 4.284709, 0.238438], [0.238914, -0.120107, 26.057587], [0.219565, -0.040567, 34.000315], [0.021407, 5.658702, 42.023828], [2.656658, 2.730713, 26.022004], [2.710463, 2.817179, 33.953413], [2.70199, 2.810163, 41.970362], [1.464562, 1.335142, 28.093757], [1.494154, 1.350425, 36.025425], [1.36923, 1.403275, 44.031716], [4.273667, 1.325059, 27.844425], [4.312407, 1.412659, 35.803209], [4.19659, 1.367918, 43.905562], [1.445865, 4.153094, 28.107439], [1.432651, 4.167375, 36.044672], [1.37077, 4.196347, 44.03389], [4.278288, 4.142959, 27.858186], [4.250904, 4.229609, 35.822456], [4.174812, 4.225688, 43.905019], [5.348873, -0.128217, 21.990186], [5.504871, -0.104339, 29.889405], [5.525493, -0.0194, 37.847566], [5.50318, -0.027995, 45.9768], [3.050172, 2.707199, 29.947274], [3.034595, 2.762854, 37.894468], [2.901355, 2.833181, 45.921393], [0.050305, 0.093367, 23.997695], [0.052311, -0.017306, 31.942287], [0.085982, -0.056247, 39.944643], [2.912307, 2.907192, 23.963631], [2.872311, 2.802694, 31.942287], [2.918575, 2.757883, 39.883696], [2.815337, 2.762076, -0.022928], [0.065758, 0.136326, 27.972818], [0.052529, -0.029983, 35.92394], [0.17173, -0.081932, 44.040915], [2.846642, 2.973717, 27.961806], [2.872529, 2.790017, 35.92394], [3.006962, 2.716534, 43.907111], [2.907939, 0.272314, 26.065967], [2.870179, -0.038371, 33.992908], [3.099302, 5.45801, 41.993108], [0.051545, 3.029597, 26.061061], [0.064655, 2.796126, 33.992489], [0.290602, 2.649428, 42.003277], [2.85235, 0.113462, 21.894712], [2.887462, 0.202298, 29.927283], [2.874879, -0.021596, 37.854973], [3.071332, -0.221276, 45.916185], [-0.000744, 2.973983, 29.923665], [5.680403, 2.783908, 37.855392], [5.928626, 2.6903, 45.942327]]}}, "run_times": ["r²SCAN relaxation of a strained layer in the DFT code, 4 runs (20 atoms): 57 to 97 s each on 16 vCPUs (AMD EPYC, Intel Xeon).", "r²SCAN bands and permittivity of a strained layer in the DFT code, 2 runs (20 atoms): 208 to 279 s each on 16 vCPUs (AMD EPYC, Intel Xeon).", "r²SCAN, HSE06, dielectric-dependent hybrid and spin–orbit levels of a strained layer in the DFT code, 2 runs (20 atoms): 222 to 284 s each on 16 vCPUs (AMD EPYC).", "r²SCAN relaxation of the superlattice (120 atoms): 329 s on 16 vCPUs (AMD EPYC)."]}